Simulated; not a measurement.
{"formula": "KCrS2", "space_group": "R-3m", "property": "relaxed structure and formation energy", "method": {"name": "r²SCAN", "program": "dft", "known_error": "On compounds other than oxides and halides in our tests, it missed measured formation enthalpies by 0.06 eV per atom and volumes by 1.6% on average. Its competing phases and elements may have used any of our builds. Put on one zero, their energies agreed within 0.13 meV per atom in nine of ten, but about one magnetic run in fifty ended in another state."}, "notes": ["A learned potential took the relaxation's first steps, and DFT finished it. No distortion of lower symmetry was looked for, except any that an order of spins or orbitals brings, so the crystal may be unstable against one.", "The hull is built from a list of measured and predicted phases of these elements, in the same method. Most of those were relaxed by a learned potential and then loosely by DFT, which in a few left the potential's cell as it was.", "In our tests the cohesive energies of 22 transition metals missed by 0.4 eV per atom on average, and a compound carries its elements' errors in proportion.", "The formation energy is relative to bcc K, antiferromagnetic bcc Cr and orthorhombic S₈.", "r²SCAN can choose the wrong magnetic order, or give one to a crystal that really has none."], "caution": "Some of these results are doubtful; see the notes after them.", "values": {"formation_energy_eV_per_atom": -1.262, "energy_above_hull_meV_per_atom": 0, "cohesive_energy_eV_per_atom": 3.82, "band_gap_eV": 1.83, "gap_is_direct": false, "least_direct_gap_eV": 1.95, "density_g_per_cm3": 3.16, "volume_Å3_per_atom": 20.42, "magnetic_order": "ferromagnetic", "kind_of_order_is_decided_in_this_method": false, "net_moment_μB_per_formula_unit": 3.0, "dimensions_of_bonding": 3, "is_polar": false, "nearest_neighbours_Å": {"Cr–S": 2.46, "K–S": 3.1}, "neighbours": {"K": "6 S at 3.10 Å", "Cr": "6 S at 2.46 Å [CrS₆ octahedron, angles 84 to 96°]", "S": "3 Cr at 2.46 Å and 3 K at 3.10 Å"}, "shortest_distances_of_other_pairs_Å": {"K–K": 3.65, "Cr–Cr": 3.65}, "lowest_mixture_of_other_formulas": [{"formula": "KCr3S5", "space_group": "C2/m", "share_of_atoms": 0.562, "formation_energy_eV_per_atom": -1.182, "structure_is_from": "the Materials Project"}, {"formula": "K3CrS3", "space_group": "C2/m", "share_of_atoms": 0.438, "formation_energy_eV_per_atom": -1.231, "structure_is_from": "Alexandria"}], "energy_above_that_mixture_meV_per_atom": -59}, "measured": ["Measured at an unlisted temperature: a = 3.618 Å and c = 21.160 Å (Rüdorff and Stegemann, Zeitschrift für anorganische und allgemeine Chemie 251, 376, 1943; COD 1538538). Cells that old were often given in kX units, and so may be 0.2% too short. The relaxed volume is 2.2% larger. In the measured cell, the relaxed fractional coordinates put every atom within 0.05 Å of its measured place.", "The measured magnetic order is antiferromagnetic, with ferromagnetic layers stacked antiferromagnetically along c, at low temperature (quoted by Ushakov et al., arXiv:1210.1337, 2012).", "The measured ordered moment of its Cr atoms is 3.04 μB, by neutron scattering (quoted by Ushakov et al., arXiv:1210.1337, 2012).", "The measured Néel temperature is 38 K (quoted by Ushakov et al., arXiv:1210.1337, 2012).", "The measured Weiss temperature is 112 K (quoted by Ushakov et al., arXiv:1210.1337, 2012).", "A real order can be non-collinear, or repeat over a longer distance than any of the few arrangements that are calculated.", "An ordered moment that is measured by neutrons includes the orbital part, and in an antiferromagnet is lowered by zero-point fluctuations of the spins, while a calculated one is the spin within a sphere.", "Measured: volume 19.99 Å³/atom (diffraction)."], "structure": {"cell": {"a": 3.649, "c": 21.251}, "sites": [["K", "3a", 0, 0, 0], ["Cr", "3b", 0, 0, 0.5], ["S", "6c", 0, 0, 0.2261]], "relaxed_in": "r²SCAN", "before_relaxation": {"source": "a measured one from the Crystallography Open Database", "space_group": "R-3m", "cell": {"a": 3.618, "c": 21.16}, "sites": [["K", "3a", 0, 0, 0], ["Cr", "3b", 0, 0, 0.5], ["S", "6c", 0, 0, 0.224]]}}, "notes_on_the_results": {"notes": ["Another state ties with parallel spins, which are shown by convention.", "Through its 6 S, Cr shares edges with 6 Cr. That count leaves out K.", "Another structure of this formula, one built by analogy with a form of LiCrS₂, in space group P-3m1, lies 16 meV per atom above the crystal.", "The relaxed crystal is itself among the listed phases, one from the Materials Project, and the Materials Project or the COD lists a sample in its space group.", "The magnetic order is undecided, since the lowest states are too close to rank with confidence.", "The gap depends on the order: in r²SCAN and on the same k-points, another state, with opposed spins and no net moment, has a gap that is 0.19 eV wider.", "The band gap is indirect, from a point near k = (0.07, 0.07, 1.5) to a point near k = (0.24, 0, 0.95). Both edges of the gap belong to the majority spin. The least direct gap within one spin lies at a point near k = (0.22, 0, 0.93). Here k is in the reciprocal axes of the conventional cell.", "Without a U, the gap in r²SCAN of a compound with moments on an open d shell can be several times too narrow."]}, "run_times": {"relaxation_and_ground_state": ["r²SCAN single point, 13 runs: from 5 s (4 atoms, 128 k-points, light settings) to 12 s (16 atoms, 32 k-points, spin-polarised, light settings) on 4 vCPUs (AMD EPYC), summing to 92 s.", "r²SCAN single point (16 atoms, 64 k-points, spin-polarised, light settings): 5 s on 16 vCPUs (AMD EPYC).", "r²SCAN relaxation (4 atoms, 196 k-points, spin-polarised, 6 steps): 10 s on 4 vCPUs (AMD EPYC).", "r²SCAN single point with band energies, 3 runs (4 atoms, 512 k-points, spin-polarised): from 8 s (bands at 96 k-points) to 9 s (bands at 38 k-points) on 4 vCPUs (AMD EPYC), summing to 25 s.", "Together these used 9.8 vCPU-minutes."]}}